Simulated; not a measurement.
{"formula": "LuB2", "space_group": "P6/mmm", "property": "relaxed structure and ground state", "method": {"name": "B3LYP", "program": "dft", "in_general": "The crystal is relaxed with density functional theory in a plane-wave PAW code, using B3LYP, a hybrid functional that was fitted to molecules, with a fifth of exact exchange, with spin. DFT starts from a learned potential's guess (PET-MAD or PET-OMat) where that lies near the starting structure, and from the starting structure too where the guess goes far. A few collinear magnetic orders are tried wherever a moment survives, and the relaxation keeps the starting symmetry unless such an order lowers it. All this is at 0 K, for perfectly ordered crystals, without zero-point energy, spin–orbit coupling, a Hubbard U or long-range dispersion forces. Here r²SCAN relaxes each crystal first and searches its magnetic orders. B3LYP then relaxes it again on a coarser k-mesh, and its energy is corrected to the usual mesh by the change that r²SCAN shows between the two. In HSE06, where we tested it, that leaves an error of about 2 meV per atom in an insulator, and up to 20 in a metal. Where both functionals give a crystal no moments and a gap of over 0.15 eV, and r²SCAN shows that the coarser mesh displaces its structure, that is corrected in the same way."}, "notes": ["B3LYP began from r²SCAN's result, and ran on a coarser k-mesh. Its energy is corrected to the usual mesh by the change that r²SCAN shows between the two, which in a metal leaves it uncertain by 5 to 20 meV per atom."], "values": {"volume_Å3_per_atom": 11.42, "density_g_per_cm3": 9.53, "formation_energy_eV_per_atom": -0.651, "band_gap_eV": 0.0, "magnetic_order": "none"}, "structure": {"cell": {"a": 3.251, "c": 3.745}, "sites": [["Lu", "1a", 0, 0, 0], ["B", "2d", "1/3", "2/3", 0.5]], "relaxed_in": "B3LYP", "starting_structure": "a measured one from the Crystallography Open Database", "before_relaxation": {"space_group": "P6/mmm", "cell": {"a": 3.244, "c": 3.706}, "sites": [["Lu", "1a", 0, 0, 0], ["B", "2d", "1/3", "2/3", 0.5]]}}, "measured": ["Measured at an unlisted temperature: a = 3.244 Å and c = 3.706 Å (High Temperatures-High Pressures 22, 453, 1990; COD 1510749). The relaxed volume is 1.5% larger."], "notes_on_the_results": {"notes": ["Relaxed LuB₂: space group P6/mmm, 3 atoms in the primitive cell, 11.42 Å³ per atom, 9.53 g/cm³", "Neighbours: Lu has 12 B at 2.65 Å and 6 Lu at 3.25 Å. B has 3 B at 1.88 Å and 6 Lu at 2.65 Å.", "Formation energy: −0.651 eV per atom, from hcp Lu (space group P6_3/mmc, ferromagnetic in the lowest state that our search found in B3LYP, unlike the real metal) and α-rhombohedral B (space group R-3m).", "Magnetism: no moments. No lower state with moments came from a search in r²SCAN.", "r²SCAN had relaxed the crystal to 11.11 Å³ per atom.", "Band gap (B3LYP): none, so it is a metal."]}, "run_times": {"this_calculation": ["r²SCAN single point, 6 runs (3 atoms): from 3 s (1,210 k-points, spin-polarised, light settings) to 7 s (7,200 k-points) on 4 vCPUs, summing to 30 s.", "r²SCAN relaxation, 2 runs (3 atoms): 5 s (1,440 k-points, 5 steps) and 11 s (7,938 k-points, 4 steps) on 4 vCPUs.", "B3LYP relaxation (3 atoms, 900 k-points, 6 steps): 2.8 min on 16 vCPUs (Intel Xeon).", "Together these used 48 vCPU-minutes."]}}